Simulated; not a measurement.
{"defect": "interstitial O", "stack": "amorphous SiO₂ between TaN(001) electrodes with 4.0 more O per nm²", "series": ["Interstitial O, in a stack of amorphous SiO₂ between TaN(001) electrodes with 4.0 more O per nm², by its depth", "Interstitials in the middle of the oxide, in a stack of amorphous SiO₂ between TaN(001) electrodes with 4.0 more O per nm², by the element", "Interstitial O in the middle of the oxide, for amorphous SiO₂ between electrodes, by the electrode"], "model": "The clean cell has 281 atoms and an area of 126 Å², with sides of 11.2 and 11.2 Å. It repeats the electrode and the oxide with no vacuum, so it's a shorted capacitor with two interfaces, whose outer planes of metal are 19.9 Å apart. The electrode is 5 atomic planes of stoichiometric rock-salt TaN(001). It has r²SCAN's lattice. The oxide has 5 O atoms beyond its formula for each interface. The learned potential PET-MAD melted the oxide and cooled it over 19 ps to its bulk's density, with springs that kept the electrode whole, the silica fully bonded and the layers from mixing. r²SCAN took the lowest of 3 such stacks, tried 28 local disturbances on it (none of the last round lowered it by over 0.06 eV), and relaxed its atoms and period. It is one model, and a real interface has many structures. A barrier comes from a straight line through the oxide's inner potentials, extended towards the metal, though in a glass they can bend. ", "method": "Plane-wave PAW DFT, with waves that fade out about a cutoff of 510 eV and end at 561, a shifted 2×2×1 k-mesh and 0.2 eV of Gaussian smearing, extrapolated to none. The meta-GGA r²SCAN and the screened hybrid HSE06 each relaxed all the atoms, and the meta-GGA LAK is a single point on r²SCAN's structures. Each functional's last run had a search for lower electronic states, and a free spin unless a note says otherwise. A hybrid gives the oxide the widest gap of these, and is the least suited to the metal. The learned potential PET-MAD relaxed 29 starts at this site. r²SCAN relaxed 4 of the resulting forms, and then the lowest with its ions moved as for a higher and a lower charge. HSE06 began from r²SCAN's lowest, from any near rival of another charge, and with those moves if a level lay near the Fermi level. Before r²SCAN's lowest form was chosen, another learned potential relaxed 64 distortions of the best so far, and r²SCAN relaxed 2 of the new forms that it gave. The lattice is the clean stack's. Every formation energy includes r²SCAN's step to a 4×4×1 mesh, which is +0.01 eV. The oxide's band edges are its bulk's in the same functional, lined up by the potential at its inner atoms. A glass's lie in the tails of its bands. The cell is neutral, so any charge on the defect comes from the electrodes, whose Fermi level sets it. Every value is for this cell's 8.0 × 10¹³ defects per cm², with no correction to a lone defect. Inside the oxide that density favours smaller charges, lowers a positive defect's levels and raises a negative one's. No value has vibrations or temperature.", "known_errors": "Against 10 measured barriers for electrons, in stacks with stoichiometric interfaces, HSE06 was 1.34 eV off on average (42% of their size), mostly too low. That failed our check, as it did no better between like cases than predicting no change. Against 8 measured barriers for electrons, in stacks with oxidised interfaces, HSE06 was 0.80 eV off on average (25% of their size), mostly too low. That failed our check, as it did no better between like cases than predicting no change. A defect's shift of the barrier had the measured sign in 9 of 9 cases in HSE06, as a median over sites, though 7 of those medians were under 0.1 eV. No formation energy or size of a shift was checked. Where this model's barriers differ from a real gate's, a defect inside the oxide can take another charge there, and its energy differs by about its charge times that. In r²SCAN, doubling the cell's area (at one k-point) lowered the formation energies of charged defects inside the oxide by 0.07 to 0.21 eV in HfO₂ (four cases, averaging 3.5% of their mean size) and by 0.4 to 0.5 eV in SiO₂ (three, 23%). It moved two in amorphous Al₂O₃ by −0.1 and +0.7 eV, the second of which had rebuilt the small cell's glass, and two at an interface by up to 0.06 eV. A harder search, from other random starts, agreed within 0.02 eV in 22 of 23 sampled cases, and lowered one O vacancy in a glass by 1.4 eV (23%). Both used only PET-MAD. Further starts from another learned potential lowered 5 of 50 cases by over 0.1 eV, by a median of 0.4 eV (19%) and up to 4.8, and the method says whether this case had those. No search annealed, so a lower form can still be missed, above all in a glass.", "notes": ["In HSE06 and r²SCAN the bonding also changed over 5 Å from the defect (O169–Si245), which is particular to this model, and the bands' shifts include that dipole. Atoms there moved by up to 1.2 Å, so in another cell the energy could differ by half an eV or more.", "By a continuum model that is good to about a factor of two, with a charge of −2 its periodic copies raise the formation energy by roughly 0.9 eV, against a lone defect's between the same electrodes.", "Only places within 3 to 4 Å of one void were tried, and in a glass a search from 1 Å away has ended half an eV apart."], "conventions": "A formation energy exchanges atoms with O₂ molecules. Edges and peaks count from the Fermi level, and the near atoms' places from the defect, with z rising through the oxide from interface 1 to 2. The barrier runs from the Fermi level to the oxide's conduction edge, and HSE06's is for its own relaxed stack. The bands' shift fades towards a far electrode because the two are shorted. A peak is one in the density of Kohn–Sham states on the oxide's atoms near the defect, between −5 and +2.8 eV, and isn't a charge transition level. An orbital of both spins that lay wholly on those atoms would count as two states. The defect's charge state counts from the clean site, and is inferred from the count of electrons, the spin and the electrode's gain of Bader electrons, where those agree. Other charge states are given if they were found within 0.7 eV in r²SCAN, or 0.35 in HSE06. The electrode's gain is a tenth to four fifths of the charge, since the oxide's polarisation offsets part of it, and its outer layer can take part.", "formation_energy_eV": {"HSE06": -2.62, "LAK": -3.61, "r²SCAN": -3.13}, "inferred_charge_state": {"HSE06": "−2", "LAK": "−2", "r²SCAN": "−2"}, "electron_barrier_of_the_clean_interface_eV": {"HSE06": 3.38, "LAK": 2.73, "r²SCAN": 3.01}, "agreement_of_the_functionals": {"formation_energy": "the same sign in all, with a spread of 0.99 eV, or 32% of its mean size"}, "relaxed_structure": {"HSE06": {"bonds_angstrom": {"O282": {"Si213": 1.62, "Si144": 1.65}}, "new_bonds_between_host_atoms_angstrom": {"Si153–O167": 1.69, "O178–Si245": 1.61}, "broken_bonds_angstrom": {"Si144–O178": 3.79, "O167–Si213": 3.67, "O169–Si245": 2.89}, "largest_move_of_a_host_atom_angstrom": {"within 5 Å": 1.99, "beyond": 1.19}, "near_atoms_angstrom": {"O282": [0.0, 0.0, 0.0], "Si213": [1.4, 0.68, -0.42], "Si144": [-1.52, 0.15, -0.63], "O201": [-1.18, 0.3, -2.24], "O154": [1.45, 0.59, -2.05], "O230": [2.58, -0.24, 0.14], "O167": [-2.16, 1.45, 0.01], "O241": [-1.77, 0.29, 2.13], "O133": [1.78, 2.23, -0.01], "O204": [-2.62, -1.03, -0.47], "Si188": [0.24, 0.1, -2.98], "O258": [-0.38, 2.5, 1.65], "Si153": [-1.93, 1.94, 1.61], "O178": [0.41, -1.44, -3.48], "Si141": [-3.1, -2.55, -0.19], "Si265": [-1.85, -0.3, 3.62], "O179": [-2.53, -2.98, 1.23]}}, "r²SCAN": {"bonds_angstrom": {"O282": {"Si213": 1.62, "Si144": 1.66}}, "new_bonds_between_host_atoms_angstrom": {"Si153–O167": 1.69, "O178–Si245": 1.61}, "broken_bonds_angstrom": {"Si144–O178": 3.78, "O167–Si213": 3.68, "O169–Si245": 2.9}, "largest_move_of_a_host_atom_angstrom": {"within 5 Å": 2.0, "beyond": 1.16}}}, "other_minima_without_the_electronic_search": {"r²SCAN": [{"eV_higher": 3.35, "bonded_to": "one Si", "spin_in_the_oxide_muB": 1.0}, {"eV_higher": 3.4, "bonded_to": "two Si", "spin_in_the_oxide_muB": 1.0}, {"eV_higher": 4.15, "bonded_to": "one Si", "spin_in_the_oxide_muB": 1.0}, {"eV_higher": 4.26, "bonded_to": "one O and one Si"}, {"eV_higher": 4.52, "bonded_to": "one O and one Si"}]}, "electrons": {"HSE06": {"oxide_edges_nearest_the_defect_in_the_clean_stack_eV": {"valence": -4.13, "conduction": 3.35}, "those_edges_as_the_layer_of_defects_shifts_them_eV": {"valence": -3.21, "conduction": 4.26}, "peaks_that_it_adds_in_that_gap": [{"eV": -2.61, "state": "filled", "states_on_the_near_atoms": 1.3, "mostly_on": ["O241", "O258", "O167", "O204"]}], "bader_electrons_gained_by_the_electrode": -0.7, "bader_charges": {"O282": -1.67, "Si213": 3.33, "Si144": 3.33}, "their_changes_from_the_clean_stack": {"Si213": 0.01, "Si144": 0.03}, "spin_on_the_near_atoms_muB": 0.0, "shift_of_the_oxide's_bands_eV_by_distance_from_that_interface": {"4 Å": 0.19, "7 Å": 0.75, "10 Å": 1.18, "13 Å": 0.84, "16 Å": 0.26}}, "LAK": {"oxide_edges_nearest_the_defect_in_the_clean_stack_eV": {"valence": -3.51, "conduction": 2.71}, "those_edges_as_the_layer_of_defects_shifts_them_eV": {"valence": -2.59, "conduction": 3.63}, "peaks_that_it_adds_in_that_gap": [{"eV": -1.99, "state": "filled", "states_on_the_near_atoms": 1.4, "mostly_on": ["O241", "O258", "O167", "O282"]}, {"eV": -1.52, "state": "filled", "states_on_the_near_atoms": 0.5, "mostly_on": ["O241", "O167"]}], "bader_electrons_gained_by_the_electrode": -0.7, "bader_charges": {"O282": -1.69, "Si213": 3.38, "Si144": 3.38}, "their_changes_from_the_clean_stack": {"Si213": 0.0, "Si144": 0.03}, "spin_on_the_near_atoms_muB": 0.0, "shift_of_the_oxide's_bands_eV_by_distance_from_that_interface": {"4 Å": 0.27, "7 Å": 0.77, "10 Å": 1.18, "13 Å": 0.84, "16 Å": 0.28}}, "r²SCAN": {"oxide_edges_nearest_the_defect_in_the_clean_stack_eV": {"valence": -3.38, "conduction": 2.99}, "those_edges_as_the_layer_of_defects_shifts_them_eV": {"valence": -2.45, "conduction": 3.91}, "peaks_that_it_adds_in_that_gap": [{"eV": -1.86, "state": "filled", "states_on_the_near_atoms": 1.8, "mostly_on": ["O241", "O258", "O167", "O282"]}], "bader_electrons_gained_by_the_electrode": -0.69, "bader_charges": {"O282": -1.67, "Si213": 3.35, "Si144": 3.35}, "their_changes_from_the_clean_stack": {"Si213": 0.01, "Si144": 0.04}, "spin_on_the_near_atoms_muB": 0.0, "shift_of_the_oxide's_bands_eV_by_distance_from_that_interface": {"4 Å": 0.26, "7 Å": 0.76, "10 Å": 1.18, "13 Å": 0.84, "16 Å": 0.28}}}, "run_times": ["search of the defect's forms with the learned potential PET-MAD (282 atoms): 384 s on 16 vCPUs (Intel Xeon).", "relaxation with r²SCAN, 2 runs (281 atoms): 135 to 910 s each on 16 vCPUs (AMD EPYC, Intel Xeon).", "single point with r²SCAN, 4 runs (281 to 282 atoms): 427 to 2,275 s each on 32 vCPUs (AMD EPYC, AMD EPYC 9755, Intel Xeon).", "relaxation with r²SCAN, 7 runs (282 atoms): 1,823 to 4,736 s each on 32 vCPUs (AMD EPYC 9755, Intel Xeon).", "relaxation with r²SCAN (282 atoms): 53 s on one H100.", "relaxations with a learned potential, and not DFT (282 atoms): 12 s on one shared H100.", "single point with HSE06, 2 runs (281 atoms): 190 to 192 s each on one H200.", "relaxation with HSE06 (281 atoms): 74 s on one H200.", "relaxation with HSE06, 2 runs (282 atoms): 2,590 to 5,442 s each on 60 vCPUs (Intel Xeon).", "single point with HSE06 (282 atoms): 227 s on one H100.", "relaxation with HSE06 (281 atoms): 48 s on one H100.", "single point with LAK, 2 runs (281 to 282 atoms): 858 to 2,193 s each on 32 vCPUs (AMD EPYC, Intel Xeon)."]}